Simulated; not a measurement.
{"formula": "LaGeBO5", "space_group": "P3_1", "property": "point defect", "of": {"defect": "O vacancy", "site": ["O", "3a", 0.0137, 0.0571, 0.11]}, "method": {"name": "r²SCAN supercell at one k-point, searched from several starting structures in PBEsol, corrected for its size, and set against HSE06's band edges", "program": "VASP 6.6.1, with our DFT code for the band edges and the permittivity, and pydefect 0.10.1 for the correction", "known_error": "Seven anion vacancies' levels were 0.6 eV from measured ones on average; formation energies were 0.5 eV off for Schottky and Frenkel pairs, nearly all in halides, and a like calculation of neutral oxygen vacancies was 0.8 eV off."}, "notes": ["The remaining notes are on the crystal's structure and ground state.", "The gap in r²SCAN is typically 20 to 30% too narrow, by our tests."], "caution": "Some of these results are doubtful; see the notes after them.", "structure": {"cell": {"a": 7.016, "c": 6.866}, "sites": [["La", "3a", 0.0017, 0.412, 0], ["Ge", "3a", 0.4207, 0.006, 0.167], ["B", "3a", 0.0144, 0.8992, 0.9736], ["O", "3a", 0.0137, 0.0571, 0.11], ["O", "3a", 0.1394, 0.6126, 0.6728], ["O", "3a", 0.1549, 0.3479, 0.3452], ["O", "3a", 0.3266, 0.1419, 0.3257], ["O", "3a", 0.5478, 0.3897, 0.6564]], "relaxed_in": "r²SCAN", "starting_structure": "a measured one from the Crystallography Open Database"}, "values": {"host_band_gap_eV": 6.09, "stable_charges": [2, 0], "further_charges_may_be_stable": true, "transition_levels": [{"charges": "+2/0", "above_valence_band_eV": 4.12, "below_conduction_band_eV": 1.97}], "formation_energy_with_fermi_level_at_valence_band_top_eV": {"+2": -4.61, "+1": 0.13, "0": 3.63}, "formation_energy_with_fermi_level_in_mid_gap_eV": 1.48, "growth_for_these_energies": {"favours_the_defect": "most", "chemical_potentials_from_elements_at_0_K_eV": {"O": -2.75}, "in_equilibrium_with": ["elemental Ge", "solid LaBO₃ from the Materials Project"]}, "opposite_growth": {"chemical_potentials_from_elements_at_0_K_eV": {"O": -1.1}, "in_equilibrium_with": ["O₂ gas at 1000 K and 1 bar"], "adds_to_formation_energy_eV": 1.65}}, "ground_state": {"method": "r²SCAN", "program": "our DFT code", "energy_above_hull_meV_per_atom": 0, "magnetic_order": "none"}, "notes_on_the_results": {"notes": ["Charges from +2 to 0 were calculated, in a supercell of 72 atoms whose images lie 9.8 Å apart. There, at one mean-value k-point, away from Γ, VASP relaxed nine defect structures with PBEsol, and then, with r²SCAN, the best at each charge that the defect held. A relaxation stops, often at its first step in the second functional, once it is predicted to gain under 4 meV more in the first or 8 meV in the second, and that gain is counted. One that runs out of steps may have up to 50 meV left. The size correction (after Kumagai and Oba) uses a static permittivity of 11.3 to 11.8 by axis. Of three sites it is on the one that is lowest at a charge of +2, by 0.25 and 0.70 eV in PBEsol. Its other charges were started only there, and on another site its levels may differ. Of the five sites that O has, only three were calculated.", "Aligned by the mean electrostatic potential, HSE06's valence-band top lies 0.84 eV below r²SCAN's, and its conduction-band bottom 0.37 eV above r²SCAN's, whose gap is 4.88 eV with the supercell's settings. Unless it is said below, a deep level stays put while those edges move, so its depth changes by that edge's shift.", "The level (+2/0) takes more than one electron at once (negative U), and there the charge +1 lies 0.61 eV higher.", "At a charge of +2, its 2 nearest B (at first 1.45 Å away) move about 0.5 Å outwards. At a charge of 0, its 2 nearest B (at first 1.45 Å away) move by 0.2 to 0.4 Å inwards.", "Much of the conduction-band bottom lies on La, whose 4f levels r²SCAN misplaces, so the defect's levels are less sure than usual. No run was made at a negative charge, since the search stops where PBEsol shows no level of the defect's own for more electrons, so such a state isn't ruled out.", "O₂ is taken as no richer than at 1000 K and 1 bar, and all else is at 0 K. With the Fermi level less than 2.30 eV above the valence-band top its energy is below zero, so it would form until it had pushed the Fermi level back.", "HSE06 often makes so wide a gap too narrow, by a few tenths of an eV or, in the widest, by over 2 eV, so levels may lie further from one edge or both than is given, and one just inside the true gap may be missed. The edges' error also passes into the formation energies of charged states, and of those with a shallow or localised carrier."]}, "run_times": {"this_property": ["Our DFT code, r²SCAN single point (24 atoms, 4×4×4 k-mesh): 19 s on 4 vCPUs (Intel Xeon 6975P-C).", "Our DFT code, HSE06 single point with band energies (24 atoms, 18 k-points, bands at 2 k-points): 72 s on 16 vCPUs (AMD EPYC).", "Our DFT code, r²SCAN single point with band energies (24 atoms, 80 k-points, bands at 4 k-points): 22 s on 4 vCPUs (AMD EPYC).", "Our DFT code, r²SCAN DFPT Γ-point phonons, permittivity and Born charges with their ground state (24 atoms, 4×4×4 k-mesh, further k-points of its own for the field's response): 65 s on 16 vCPUs (AMD EPYC).", "pydefect, finite-size charge corrections, 8 runs: 2 to 4 s each on 4 vCPUs, summing to 23 s.", "Its runs, timed or not, include those on the perfect crystal, and any on an element, but not those behind its hull of competing phases."]}}